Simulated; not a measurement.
{"formula": "Ba2PtAg3Sn4", "space_group": "P-4m2", "property": "orbital make-up of the electronic states", "method": {"name": "r²SCAN, with Löwdin's projections of the states", "program": "our DFT code", "known_error": "In our tests on 61 crystals, our DFT code and VASP agreed within 0.05 eV on a centre and 1 point on a share nine times in ten, but another choice of orbitals often changes a share by 10 to 60% of itself, and typically moves a centre by 0.1 eV, or by 0.3 for an early metal's d and 0.7 for a metal's p."}, "notes": ["Our DFT code projects the states on free atoms' orbitals, made orthogonal by Löwdin's method, and our own script averages over energy, so counts and shares are approximate.", "A shell's centre is the mean energy of the middle 80% of its filled states, over all its element's atoms, and its marks are the means around their 10% and 90% points. Its count includes its share of the bonds, so a formally empty shell has one too.", "Energies are from the Fermi level, and states are counted down to −12 eV, or −17 for Ba 5p, Sn 5s and Sn 5p. A shell may have gaps between its marks, so its centre is a mean and needn't be a level. Weight in a distant band can pull a mark far out, and the centre too.", "Densities of states are of both spins, and are converged to about 5%, except beside narrow peaks and in dips. Those at the Fermi level are averaged over about 0.1 eV, so beside a steep edge they take in its tail.", "The rest of the states lies in shells that aren't named, such as most elements' outer s, or in no orbital, as between the atoms. Most metals' empty p shells aren't projected on, so their neighbours' counts and shares take in part of that weight.", "The empty d shell of Ba is projected on for the shares, and not for the counts.", "The d shell of Ba is wide enough to take in part of the neighbours' states, so its weight at the Fermi level can be too high.", "These states are calculated without spin–orbit coupling, which would split Ba 5p, Pt 5d and Sn 5p."], "structure": {"cell": {"a": 4.817, "c": 11.312}, "sites": [["Ba", "2g", 0, 0.5, 0.242], ["Pt", "1a", 0, 0, 0], ["Ag", "1b", 0.5, 0.5, 0], ["Ag", "2g", 0, 0.5, 0.6376], ["Sn", "1c", 0.5, 0.5, 0.5], ["Sn", "1d", 0, 0, 0.5], ["Sn", "2g", 0, 0.5, 0.8851]], "relaxed_in": "r²SCAN", "starting_structure": "a calculated one from the Alexandria database"}, "values": {"filled_shells": {"Ba 5p": {"electrons_per_atom": 6.0, "centre_eV": -13.68, "lower_mark_eV": -13.8, "upper_mark_eV": -13.3}, "Pt 5d": {"electrons_per_atom": 9.2, "centre_eV": -3.02, "lower_mark_eV": -4.1, "upper_mark_eV": -1.5}, "Ag 4d": {"electrons_per_atom": 9.8, "centre_eV": -5.18, "lower_mark_eV": -5.7, "upper_mark_eV": -4.3}, "Sn 5s": {"electrons_per_atom": 1.6, "centre_eV": -7.3, "lower_mark_eV": -9.0, "upper_mark_eV": -2.4}, "Sn 5p": {"electrons_per_atom": 3.2, "centre_eV": -2.51, "lower_mark_eV": -6.0, "upper_mark_eV": -0.4}}, "states_at_the_fermi_level_per_eV_per_atom": 0.49, "mean_states_per_eV_per_atom_in_ranges_from_the_fermi_level": {"−1.5 to 0 eV": 0.52, "−0.3 to 0 eV": 0.5, "0 to 0.3 eV": 0.46, "0 to 1.5 eV": 0.36}, "shares_at_the_fermi_level_percent": {"Sn 5p": 49, "Ba 5d": 24, "Pt 5d": 8, "Sn 5s": 5, "Ag 4d": 5, "the rest": 9}, "states_at_the_fermi_level_per_eV_per_atom_of_its_element": {"Ba 5d": 0.58, "Pt 5d": 0.4, "Ag 4d": 0.076, "Sn 5s": 0.061, "Sn 5p": 0.6}}, "ground_state": {"method": "r²SCAN", "program": "our DFT code", "energy_above_hull_meV_per_atom": 55, "magnetic_order": "none"}, "notes_on_the_results": {"notes": ["Within 1.5 eV of the Fermi level the density of states, per eV and atom and averaged over about 0.1 eV, is highest (0.60) at −1.25 eV. It stays above half of that from −2.12 to +0.78 eV, which reaches beyond those 1.5 eV. Within 1.5 eV of the Fermi level it is lowest (0.24) at the upper end of that range."]}, "run_times": {"this_property": ["Our DFT code, r²SCAN single point with density of states, 2 runs (10 atoms, 256 k-points, 1,176-point k-mesh for the density of states): 46 to 49 s each on 16 vCPUs (AMD EPYC).", "Of these, the runs added for the analysis of the shells (methods run: r²SCAN) used 13 vCPU-minutes.", "Of these, the runs added for the analysis of the Fermi level (methods run: r²SCAN) used 12 vCPU-minutes.", "A calculation may also rest on runs that weren't added for it."]}}